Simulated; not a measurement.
{"formula": "Ba3Si4", "space_group": "P4_2/mnm", "property": "orbital make-up of the electronic states", "method": {"name": "r²SCAN, with Löwdin's projections of the states", "program": "our DFT code", "known_error": "In our tests on 61 crystals, our DFT code and VASP agreed within 0.05 eV on a centre and 1 point on a share nine times in ten, but another choice of orbitals often changes a share by 10 to 60% of itself, and typically moves a centre by 0.1 eV, or by 0.3 for an early metal's d and 0.7 for a metal's p."}, "notes": ["Our DFT code projects the states on free atoms' orbitals, made orthogonal by Löwdin's method, and our own script averages over energy, so counts and shares are approximate.", "A shell's centre is the mean energy of the middle 80% of its filled states, over all its element's atoms, and its marks are the means around their 10% and 90% points. Its count includes its share of the bonds, so a formally empty shell has one too.", "Energies are from the valence-band top, and states are counted down to −17 eV. A shell may have gaps between its marks, so its centre is a mean and needn't be a level. Weight in a distant band can pull a mark far out, and the centre too.", "The shares of the highest filled and the lowest empty state are means over any states that are degenerate with them. Those within 0.3 eV can differ, since a flatter band nearby can outweigh that state.", "The rest of the states lies in shells that aren't named, such as most elements' outer s, or in no orbital, as between the atoms. Most metals' empty p shells aren't projected on, so their neighbours' counts and shares take in part of that weight.", "The empty d shell of Ba is projected on for the shares, and not for the counts.", "The d shell of Ba is wide enough to take in part of the neighbours' states, so its weight in the filled states can be too high.", "These states are calculated without spin–orbit coupling, which would split Ba 5p."], "caution": "The crystal's structure or ground state is in some doubt; see the notes after the results.", "structure": {"cell": {"a": 8.585, "c": 11.907}, "sites": [["Ba", "4d", 0, 0.5, 0.25], ["Ba", "4e", 0, 0, 0.1688], ["Ba", "4f", 0.3369, 0.3369, 0], ["Si", "8i", 0.1029, 0.7001, 0], ["Si", "8j", 0.2005, 0.2005, 0.3545]], "relaxed_in": "r²SCAN", "starting_structure": "a calculated one from the Materials Project"}, "values": {"filled_shells": {"Ba 5p": {"electrons_per_atom": 6.0, "centre_eV": -13.8, "lower_mark_eV": -14.2, "upper_mark_eV": -13.2}, "Si 3p": {"electrons_per_atom": 3.4, "centre_eV": -2.38, "lower_mark_eV": -7.8, "upper_mark_eV": -0.4}}, "shares_within_0.3_eV_of_the_valence_band_top_percent": {"Si 3p": 62, "Ba 5d": 31, "the rest": 7}, "shares_within_0.3_eV_of_the_conduction_band_bottom_percent": {"Ba 5d": 52, "Si 3p": 42, "the rest": 5}, "shares_of_the_highest_filled_state_percent": {"Si 3p": 66, "Ba 5d": 28, "the rest": 7}, "shares_of_the_lowest_empty_state_percent": {"Ba 5d": 53, "Si 3p": 42, "the rest": 4}}, "ground_state": {"method": "r²SCAN", "program": "our DFT code", "energy_above_hull_meV_per_atom": 0, "magnetic_order": "none"}, "notes_on_the_results": {"notes": ["The highest energy at which Ba 5p holds most of the states is −13.26 eV, and the next band begins 2.10 eV above that.", "The remaining notes are on the crystal's structure and ground state.", "In r²SCAN, a gap as narrow as this crystal's is often half the real one, or less."]}, "run_times": {"this_property": ["Our DFT code, r²SCAN single point with density of states, 2 runs (28 atoms, 48 k-points, 245-point k-mesh for the density of states): 34 to 39 s each on 16 vCPUs (AMD EPYC).", "Of these, the runs added for the analysis of the shells (methods run: r²SCAN) used 10 vCPU-minutes.", "Of these, the runs added for the analysis of the band edges (methods run: r²SCAN) used 9.1 vCPU-minutes.", "A calculation may also rest on runs that weren't added for it."]}}